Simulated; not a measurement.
{"formula": "La2O2(CO3)", "space_group": "Cmcm", "property": "Bader charges", "method": {"name": "r²SCAN, with Bader's analysis of the density", "program": "our DFT code", "known_error": "In our tests on over 100 crystals, our DFT code's and VASP's mean charges of an element differed by 0.01 e in the median, and by about 0.3 e at most, in perchlorates, where our DFT code's match a calculation with all the electrons."}, "notes": ["Sites are numbered by element in the order of the structure's list, and are given only where an element's atoms differ by 0.05 e or more.", "A Bader charge is not an oxidation state: in a salt it's usually smaller, and in an alloy it also counts how the atoms share the space.", "Our own script averages the atoms' charges, and gives any maximum of the density on a bond between two like atoms of a non-metal or metalloid to those atoms.", "The remaining notes are on the crystal's structure and ground state.", "The gap in r²SCAN is typically 20 to 30% too narrow, by our tests."], "values": {"mean_charges_e": {"La": 2.18, "C": 2.36, "O": -1.35}, "charges_of_unlike_sites_e": {"O1": -1.3, "O2": -1.38, "O3": -1.33}, "mean_basin_volumes_Å3": {"La": 18.7, "C": 3.6, "O": 14.9}}, "structure": {"cell": {"a": 4.017, "b": 7.178, "c": 15.992}, "sites": [["La", "8f", 0, 0.1657, 0.0953], ["C", "4c", 0, 0.4273, 0.25], ["O", "4c", 0, 0.2497, 0.25], ["O", "8f", 0, 0.1652, 0.5569], ["O", "8f", 0, 0.4872, 0.679]], "relaxed_in": "r²SCAN", "starting_structure": "a guess, made by putting other elements into another crystal's structure, and relaxing or resizing it with learned potentials"}, "ground_state": {"method": "r²SCAN", "program": "our DFT code", "energy_above_hull_meV_per_atom": 22, "magnetic_order": "none"}, "notes_on_the_results": {"notes": ["The remaining notes are on the crystal's structure and ground state.", "The crystal lies 22 meV per atom above another structure of this formula, one from the Materials Project in space group C2/c."]}, "run_times": {"this_property": ["Our DFT code, r²SCAN single point with Bader charges (16 atoms, 192 k-points): 28 s on 4 vCPUs (AMD EPYC)."]}}